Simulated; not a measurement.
{"film": "amorphous Ga–Zn oxide (Ga:Zn = 1:1)", "defect": "one added H", "method": "Plane-wave PAW DFT in VASP 6.6.1, with the potentials In_d, Ga_d_GW, Zn, O and H, at 450 eV, in a periodic amorphous cell of about 72 metal atoms, made self-consistent at the one k-point (¼, ¼, ¼). Each run begins with a rough one in PBEsol, which in a charged cell gives a BRMIX warning, as it starts from neutral atoms. Every run is a single point at a structure that r²SCAN relaxed in our DFT code, in a cell that a learned potential had quenched. A defect's structure is a minimum from a search about one site. It needn't be the lowest there, nor its charge the stable one. The cell has one defect for about 100 O, and a uniform background cancels any charge. Its O are matched to the perfect film's by the least movement, which also names any vacant site, and a distance from the defect is from the nearest of that site and its H. r²SCAN and LAK are meta-GGAs, and HSE06 is a screened hybrid. A shift is a core electron's binding energy, as XPS sees it, less its element's mean in the perfect cell. An initial-state shift has no hole, and is that of the depth of r²SCAN's 1s level, for the metals too. A shift with the hole comes from the cost in total energy of taking an electron from one atom's O 1s, In 3d, Ga 2p or Zn 2p shell and out of the cell, while the valence electrons relax, without spin, and the atoms and the other core electrons are held. That cost less the 1s level's depth is set against its mean over eight O, or two atoms of that metal, drawn at random from the perfect cell, and the difference is added to the initial-state shift. A defect's cell is aligned with the perfect one on the levels of the half of the atoms that lie furthest from the defect. The atoms described are any hydroxyl's O, the nearest metal to any H on metal and, where electrons are trapped, the nearby metal or pair of metals whose spheres gain most s electrons in r²SCAN. Beside an H, those must also match the metals that hold the electrons in our DFT code. If that leaves no O or no metal, the most changed one is added, which is that within 4 Å whose 1s level the defect moves most, up or down. In, Ga and Zn count as bonded to O within 2.65, 2.35 and 2.5 Å, and to H within 2.45, 2.2 and 2.25, and H to O within 1.3.", "film's_making": "The film is modelled by 8 cubic, periodic and stoichiometric cells of 162 atoms, with no surface and no hydrogen of their own. A learned potential cooled each from a melt, at 10 K/ps from 1,900 to 700 K, at no pressure. r²SCAN relaxed the cells to zero pressure, though a cube keeps a shear stress of about 1 GPa, and aged them: it put a vacancy (neutral, and +2) or a proton at each O, or a hydride beside each metal atom, relaxed, undid that and relaxed again, and kept any form that was over 0.04 eV lower with no O–O or metal–metal bond. A wider search can still find lower ones. A sputtered or ALD film isn't made so, and its structure may differ.", "known_errors": "An initial-state shift can have the wrong sign beside a defect: in our first 450 or so defects, r²SCAN's hole added 0.4 to 1.0 eV at a hydroxyl, and took 0.3 to 1.0 eV from a metal with trapped electrons, 0.2 ± 0.1 from a hydride's metal and 0.1 ± 0.2 from an O beside a vacancy. Beside a charged defect that was alone, with no free carriers, the shifts would be roughly 0.2 eV higher for each positive charge and lower for each negative one, which can be 100% of them, and that isn't added. The few drawn atoms leave the zero of the shifts with a hole unsure by about 0.04 eV, or 8% of a shift of 0.5 eV. In five defects' cells, a cutoff of 600 eV or four k-points moved r²SCAN's shifts by at most 0.01 eV, or 2% of their mean size. Between gases, such shifts were within about 5% of those of PySCF with all electrons, though each metal had only two or three gases. No larger cell was tried, and no second code has repeated a film.", "lab_check": "Against hydroxyls' measured O 1s shifts in eight crystalline hydroxides and oxyhydroxides, r²SCAN's were 14% (0.16 eV) off on average, mostly too small, which passes our bar of 25%. LAK's and HSE06's were 12% off. In amorphous InGaZnO₄, ZnGa₂O₄ and ZnAl₂O₄, seven separations of O 1s from a metal's line, less the same in that metal's own oxide, were 92% (0.23 eV) off in r²SCAN, which misses that bar, though the sources themselves scatter by 0.1 to 0.3 eV. The shifts of metal–metal bonds in GaSe and InSe had the right sign and were 33% too small, but are too few for a test. No shift at a vacancy or a hydride was checked.", "series": "XPS shifts: added H atoms in amorphous Ga–Zn oxide (Ga:Zn = 1:1)", "cell": {"name": "cell 8, site 161", "atoms_with_no_defect": "Ga36 Zn36 O90", "side_Å": 12.65, "film's_density_g/cm³": 5.17}, "charge": "+1", "hydrogen_is": "a hydroxyl", "atoms_within_4_Å_of_the_defect_or_described_below,_by_their_numbers_in_this_cell,_xyz_in_Å": "H 162: 0.00 0.00 0.00; O 76: -0.11 -0.94 0.33; O 140: 0.26 1.57 -0.41; Ga 3: 1.52 -1.42 1.14; Zn 69: -1.33 1.60 -1.50; Ga 13: -1.79 -1.77 -0.71; Zn 60: 0.33 2.15 1.45; O 118: -1.62 -0.46 -2.05; Zn 48: 1.43 1.21 -1.94; O 146: -0.91 1.08 2.72; O 161: 2.99 -0.23 1.00; Zn 52: -2.11 -0.48 2.35; O 95: 2.58 -0.29 -1.93; O 82: -2.90 -1.40 0.74; O 110: 2.11 -2.80 0.06; O 93: 1.66 1.48 2.74; O 112: 0.12 1.14 -3.42; O 141: 0.87 -2.34 2.64; Ga 2: -0.58 -0.53 -3.63; O 155: -1.05 -3.48 -0.82; Ga 11: 3.90 -0.40 -0.64; Zn 53: 0.87 3.76 -0.92; Ga 25: 0.72 -3.89 -0.48", "about_this_form": ["The perfect film here is a lower form of the cell, to which the search for this defect led, though the drawn atoms are the first form's."], "atoms": [{"line": "O 1s of atom 76", "is": "a hydroxyl's O", "neighbours_(and_how_many_O_each_metal_has)": "Ga at 1.89 Å (4 O), Ga at 2.15 Å (5 O); H at 0.999 Å", "from_the_defect_Å": 1.0, "in_the_perfect_film": "Ga at 1.79 Å (4 O), Ga at 1.80 Å (4 O)", "moved_from_there_Å": 0.27, "initial-state_shift_in_r²SCAN_eV": 0.71, "of_which_the_change_from_the_perfect_film_eV": 1.4, "shift_with_the_hole_eV": {"r²SCAN": 1.27, "LAK": 1.41, "HSE06": 1.3}}, {"line": "Ga 2p of atom 13", "is": "the most changed metal within 4 Å", "neighbours": "O at 1.86, 1.87, 1.88, 2.09 and 2.15 Å; nearest metal Zn at 2.90 Å", "from_the_defect_Å": 2.61, "in_the_perfect_film": "O at 1.80, 1.84, 1.88 and 1.89 Å; nearest metal Ga at 3.11 Å", "moved_from_there_Å": 0.6, "initial-state_shift_in_r²SCAN_eV": 0.62, "of_which_the_change_from_the_perfect_film_eV": 0.62, "shift_with_the_hole_eV": {"r²SCAN": 0.52, "LAK": 0.59, "HSE06": 0.54}}], "other_atoms_within_4_Å": {"columns": "the atom (and its neighbours), its distance from the defect in Å, its initial-state shift in r²SCAN, and the change in that from the perfect film, in eV", "rows": ["O 140 (Zn4) 1.65 0.05 0.34", "Ga 3 (4 O) 2.38 0.87 0.55", "Zn 69 (5 O) 2.56 0.25 0.11", "Zn 60 (4 O) 2.61 0.16 0.24", "O 118 (Ga2Zn2) 2.65 0.61 0.01", "Zn 48 (4 O) 2.69 0.20 0.06", "O 146 (GaZn3) 3.07 0.21 0.12", "O 161 (Ga3) 3.16 1.03 0.20", "Zn 52 (4 O) 3.20 -0.11 0.17", "O 95 (Ga2Zn) 3.24 0.47 0.03", "O 82 (Ga2Zn2, was Ga2Zn) 3.30 0.61 0.51", "O 110 (Ga2Zn) 3.51 0.28 0.14", "O 93 (Ga2Zn) 3.53 -0.12 0.06", "O 112 (Ga2Zn2) 3.61 0.40 0.08", "O 141 (Ga3) 3.63 0.50 0.18", "Ga 2 (4 O) 3.72 0.46 0.04", "O 155 (Ga2Zn2) 3.73 0.65 0.10", "Ga 11 (4 O) 3.97 0.43 0.04", "Zn 53 (5 O) 3.97 0.23 0.39", "Ga 25 (4 O) 3.99 0.28 0.04"]}, "initial-state_shifts_in_r²SCAN_of_the_cell's_89_O_other_than_a_hydroxyl's": {"mean_change_from_the_perfect_film_of_the_11_within_4_Å_eV": 0.16, "greatest_eV": {"here": 1.03, "at_the_same_sites_in_the_perfect_film": 0.97}, "number_over_+0.8_eV": {"here": 3, "at_the_same_sites_in_the_perfect_film": 3}}, "rough_addition_to_the_shifts_beside_the_defect_if_it_were_alone,_with_no_background_or_free_carriers,_as_a_point_charge_in_the_film's_calculated_static_permittivity_eV": 0.24, "mean_seconds_for_one_hole_on_16_vCPUs,_with_the_last_two_starting_from_r²SCAN's_orbitals": {"the start in PBEsol": 256, "r²SCAN": 358, "LAK": 364, "HSE06": 2776}, "run_times": ["r²SCAN ground state, with core levels and field gradients, in VASP, 2 runs (162 to 163 atoms): 559 to 736 s each on 16 vCPUs (AMD EPYC, Intel Xeon).", "single points with a core hole in r²SCAN, then LAK, then HSE06, in VASP, 2 runs (163 atoms): 3,482 to 4,031 s each on 16 vCPUs (AMD EPYC, Intel Xeon).", "LAK ground state, with core levels and field gradients, in VASP (163 atoms): 1,051 s on 16 vCPUs (AMD EPYC).", "HSE06 ground state, with core levels and field gradients, in VASP (163 atoms): 2,984 s on 16 vCPUs (AMD EPYC)."]}